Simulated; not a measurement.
{"formula": "V5Ru4Pt", "space_group": "P4/mmm", "property": "magnetic moments under pressure", "method": {"name": "r²SCAN, from cells of slightly less and more volume with the shape and atoms relaxed, at 0 K", "program": "dft", "known_error": "In our tests of r²SCAN on three strongly magnetic metals, the net moment's fall with pressure was within 12% of the measured one in two of them, but three times too small in YFe₂, and in 29 crystals whose d ln m/d ln V was 1 or more, another meta-GGA found no magnetic order in half, and typically differed by a factor of two in the rest."}, "notes": ["The values leave out spin–orbit coupling.", "The remaining notes are on the crystal's structure and ground state.", "r²SCAN can give a metal moments that are too large, or that the real one lacks, and can choose the wrong order."], "caution": "The crystal's structure or ground state is in some doubt; see the notes after the results.", "structure": {"cell": {"a": 2.903, "c": 16.363}, "sites": [["V", "1a", 0, 0, 0], ["V", "2g", 0, 0, 0.1921], ["V", "2g", 0, 0, 0.3878], ["Ru", "2h", 0.5, 0.5, 0.0951], ["Ru", "2h", 0.5, 0.5, 0.278], ["Pt", "1d", 0.5, 0.5, 0.5]], "relaxed_in": "r²SCAN", "starting_structure": "a calculated one from the Alexandria database"}, "values": {"log_moment_slope_with_log_volume": 3.92, "hydrostatic_bulk_modulus_GPa": 222}, "ground_state": {"method": "r²SCAN", "program": "dft", "energy_above_hull_meV_per_atom": 77, "magnetic_order": "ferrimagnetic", "kind_of_order_is_decided_in_this_method": false}, "notes_on_the_results": {"notes": ["With 2% less and more volume (steps of 0.02 in ln V), and the shape and atoms relaxed, in the same magnetic order, the pressure changes by +4.69 and −4.21 GPa, which is a bulk modulus of 222 GPa. Each 1% of volume changes a by 0.37% and c by 0.25%.", "The integral of the spin density's size, which is 0.45 μB per atom, changes by −7.77% when squeezed and by +7.93% when stretched, so d ln m/d ln V is 3.92. The net moment changes by −0.051 and +0.041 μB per formula unit.", "The remaining notes are on the crystal's structure and ground state.", "The magnetic order is undecided, since the runs disagree on how the lowest states rank.", "Against the structure on which the magnetic orders were first compared, the lowest one's relaxation shifts atoms by up to 0.13 Å."]}, "run_times": {"this_property": ["r²SCAN relaxation in a fixed cell, 5 runs (20 atoms, 324 k-points, spin-polarised): from 66 s (3 steps) to 2.9 min (5 steps) on 16 vCPUs (Intel Xeon), summing to 8.1 min."]}}